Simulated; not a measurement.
{"formula": "Ca2Rh2Zn3", "space_group": "C2/m", "property": "orbital make-up of the electronic states", "method": {"name": "r²SCAN, with Löwdin's projections of the states", "program": "our DFT code", "known_error": "In our tests on 61 crystals, our DFT code and VASP agreed within 0.05 eV on a centre and 1 point on a share nine times in ten, but another choice of orbitals often changes a share by 10 to 60% of itself, and typically moves a centre by 0.1 eV, or by 0.3 for an early metal's d and 0.7 for a metal's p."}, "notes": ["Our DFT code projects the states on free atoms' orbitals, made orthogonal by Löwdin's method, and our own script averages over energy, so counts and shares are approximate.", "A shell's centre is the mean energy of the middle 80% of its filled states, over all its element's atoms, and its marks are the means around their 10% and 90% points. Its count includes its share of the bonds, so a formally empty shell has one too.", "In our tests against measurement (in arXiv:1505.05245 and arXiv:2007.11150), r²SCAN put the d states of Zn and Cd 1.6 to 3.2 eV too high.", "Energies are from the Fermi level, and states are counted down to −12 eV, or −17 for Zn 3d. A shell may have gaps between its marks, so its centre is a mean and needn't be a level. Weight in a distant band can pull a mark far out, and the centre too.", "Densities of states are of both spins, and are converged to about 5%, except beside narrow peaks and in dips. Those at the Fermi level are averaged over about 0.1 eV, so beside a steep edge they take in its tail.", "The empty d shell of Ca is projected on for the shares, and not for the counts.", "The d shell of Ca is wide enough to take in part of the neighbours' states, so its weight at the Fermi level can be too high."], "caution": "Some of these results are doubtful; see the notes after them.", "structure": {"cell": {"a": 10.297, "b": 4.117, "c": 7.057, "beta": 116.43}, "sites": [["Ca", "4i", 0.3619, 0, 0.2265], ["Rh", "4i", 0.3654, 0, 0.8005], ["Zn", "2a", 0, 0, 0], ["Zn", "4i", 0.1539, 0, 0.4302]], "relaxed_in": "r²SCAN", "starting_structure": "a calculated one from the Open Quantum Materials Database"}, "values": {"filled_shells": {"Rh 4d": {"electrons_per_atom": 9.0, "centre_eV": -2.1, "lower_mark_eV": -3.7, "upper_mark_eV": -1.1}, "Zn 3d": {"electrons_per_atom": 10.0, "centre_eV": -7.25, "lower_mark_eV": -7.6, "upper_mark_eV": -6.9}}, "states_at_the_fermi_level_per_eV_per_atom": 0.42, "mean_states_per_eV_per_atom_in_ranges_from_the_fermi_level": {"−1.5 to 0 eV": 0.59, "−0.3 to 0 eV": 0.46, "0 to 0.3 eV": 0.44, "0 to 1.5 eV": 0.47}, "shares_at_the_fermi_level_percent": {"Rh 4d": 30, "Ca 3d": 21, "Zn 3d": 1, "the rest": 48}, "states_at_the_fermi_level_per_eV_per_atom_of_its_element": {"Ca 3d": 0.3, "Rh 4d": 0.44, "Zn 3d": 0.011}}, "ground_state": {"method": "r²SCAN", "program": "our DFT code", "energy_above_hull_meV_per_atom": 16, "magnetic_order": "none"}, "notes_on_the_results": {"notes": ["Within 1.5 eV of the Fermi level the density of states, per eV and atom and averaged over about 0.1 eV, is highest (1.22) at the lower end of that range. Within 1.5 eV of the Fermi level it is lowest (0.36) at −0.90 eV.", "The rest of the states lies in shells that aren't named, such as most elements' outer s, or in no orbital, as between the atoms. At the Fermi level it is so large that the named shells are a poor description. Most metals' empty p shells aren't projected on, so their neighbours' counts and shares take in part of that weight."]}, "run_times": {"this_property": ["Our DFT code, r²SCAN single point with density of states, 2 runs (7 atoms, 10×10×10 k-mesh, 19×19×19 k-mesh for the density of states): 60 to 65 s each on 16 vCPUs (AMD EPYC).", "Of these, the runs added for the analysis of the shells (methods run: r²SCAN) used 16 vCPU-minutes.", "Of these, the runs added for the analysis of the Fermi level (methods run: r²SCAN) used 17 vCPU-minutes.", "A calculation may also rest on runs that weren't added for it."]}}